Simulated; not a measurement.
{"formula": "BaPdSnBi", "space_group": "Cmcm", "property": "Bader charges", "method": {"name": "r²SCAN+rVV10, with Bader's analysis of the density", "program": "our DFT code", "known_error": "In our tests on over 100 crystals, our DFT code's and VASP's mean charges of an element differed by 0.01 e in the median, and by about 0.3 e at most, in perchlorates, where our DFT code's match a calculation with all the electrons."}, "notes": ["A Bader charge is not an oxidation state: in a salt it's usually smaller, and in an alloy it also counts how the atoms share the space.", "Our own script averages the atoms' charges, and gives any maximum of the density on a bond between two like atoms of a non-metal or metalloid to those atoms.", "Electrons between the atoms, as in an electride, count as an atom's unless the density has a maximum there.", "The values leave out spin–orbit coupling."], "structure": {"cell": {"a": 4.879, "b": 19.479, "c": 4.88}, "sites": [["Ba", "4c", 0, 0.1069, 0.25], ["Pd", "4c", 0, 0.3099, 0.25], ["Sn", "4c", 0, 0.7489, 0.25], ["Bi", "4c", 0, 0.4503, 0.25]], "relaxed_in": "r²SCAN+rVV10", "starting_structure": "a calculated one from the Open Quantum Materials Database"}, "values": {"mean_charges_e": {"Ba": 1.26, "Pd": -0.86, "Sn": 0.17, "Bi": -0.58}, "mean_basin_volumes_Å3": {"Ba": 28.3, "Pd": 24.0, "Sn": 25.0, "Bi": 38.6}}, "ground_state": {"method": "r²SCAN+rVV10", "program": "our DFT code", "energy_above_hull_meV_per_atom": 21, "magnetic_order": "none"}, "run_times": {"this_property": ["Our DFT code, r²SCAN+rVV10 single point with Bader charges (8 atoms, 384 k-points): 12 s on 16 vCPUs (AMD EPYC)."]}}